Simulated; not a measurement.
{"property": "XPS core-level shifts at a defect", "host": "monoclinic HfO₂", "formula": "HfO2", "space_group": "P2_1/c", "defect": "Ba on a site of Hf next to F on a site of O", "symbol": "Ba_Hf–F_O(-1)", "charge": -1, "series": ["Core-level shifts of F in monoclinic HfO₂", "Core-level shifts of Ba in monoclinic HfO₂", "Core-level shifts of the host's atoms around a guest on a site of Hf next to F on a site of O in monoclinic HfO₂"], "method": "Every value is calculated by DFT, and not measured, in the plane-wave PAW program VASP 6.6.1. The cell has 144 sites, on a lattice from r²SCAN in our DFT code, with one mean-value k-point, a cutoff of 410 eV and the PAW files Ba_sv, F, Hf_sv_GW and O. The start is the lowest state of this charge in an earlier search of many sites, shapes and spins, in r²SCAN and HSE06. Its relaxation is in the meta-GGA r²SCAN, as a closed shell. That state's bonds, charges and core levels are used to choose at most three atoms, within 5.5 Å of the defect. On that structure, r²SCAN, the screened hybrid HSE06 and the GGA PBEsol give each one's binding energy as the difference of two total energies (ΔSCF), without and with a whole core hole. Its electron leaves the cell, the valence electrons relax, and the atoms and the other core electrons are held. The hole has no spin, and there is no spin–orbit coupling. Such an energy holds a constant of the PAW file, so only its shift is given, from a reference in the same supercell. Our own code aligns each cell with the perfect one by its far atoms' core levels, and takes out the potential of a charged defect's images, as Kumagai and Oba's point charges (Phys. Rev. B 89, 195205) in the crystal's calculated static permittivity. Bader charges are from critic2, with the smooth valence density summed in the whole density's basins, so they can differ from all-electron ones. The warm-ups start from neutral atoms' density, which in a charged cell draws a harmless warning from VASP's mixer (BRMIX).", "definitions": "A positive shift is to a higher binding energy. It's that between two peaks of one sample, with one Fermi level, in the limit of few defects. A defect that moves the Fermi level also moves all the peaks together, which isn't counted. A charged defect's own potential is counted, with no screening by free carriers or by a nearby defect of the other sign. The initial-state part is from the Kohn–Sham core level in the ground state, and the screening part is the rest, which is negative where the electrons screen the hole better than at the reference. The final state is the one that an SCF with a closed shell reached, and there are no satellites, widths or intensities. Few atoms lie beside a dilute defect, so a shift doesn't show that its peak could be seen. A small v is a vacancy.", "lab_check": "This method missed its lab check, whose mark was a mean miss of 25%. On 36 shifts of a host's atom with one or two known bonds changed, r²SCAN's mean miss was 0.63 eV, or 56% of the measured shifts' mean size (59% in HSE06 and 52% in PBEsol). Of the 34 that were measured at 0.3 eV or more, it gave 33 the right sign and 1 almost no shift, but it gave the smaller shift of Si–H in silicon the wrong sign. All are lines of O, C, Si, Ge or As, so no metal's line was checked, and none was measured at a lone defect in a bulk crystal. They are of the same bond at a surface, at an interface or in a film, where its strain, screening and charge differ. Our shift was too large in 13 of the 14 where our defect was charged (mostly O–H), and too small in 15 of the 22 where it was neutral. On 6 shifts between two forms of a guest, mostly in heavily doped or implanted samples, r²SCAN's mean miss was 2.55 eV (89%), with every sign right. Most of that miss is from two shifts in SiO₂ between forms of opposite charge, which it made about 2.5 times too large.", "known_error": "In our tests in r²SCAN, a cell about twice as large moved 35 shifts at 16 charged defects by a mean 0.02 eV (1.5% of their mean size) and at most 0.08, and 12 shifts at 6 neutral ones by a mean 0.04 eV (6%) and at most 0.15, at a deep defect in silicon. A cutoff of 600 eV with harder PAW files for the light elements moved 20 shifts by a mean 0.01 eV (0.7%). Like atoms' core levels in the perfect cells differ by up to 0.04 eV, and mostly by under 0.01, so a shift of under 0.1 eV means little. Searching 61 defects again, with three times the random moves, found a lower state at 7 of their 183 stable charges (4%).", "notes": ["In our tests on a few gas molecules, this PAW file for Hf, with its frozen core, made Hf 4f shifts from the HfO₂ molecule's line about 0.3 eV (19%) larger than all-electron ΔSCF's in PySCF."], "lines": [{"line": "F 1s", "atom": "F1", "which": "the defect's own F", "neighbours_in_r²SCAN": "2 Hf at 2.05 to 2.19 Å, 2 O at 2.39 to 2.56 Å and 1 Ba at 2.42 Å", "Bader_charge_in_r²SCAN_e": -0.79, "against": "the line of F_O(+1) in the same crystal", "shift_eV": {"r²SCAN": -0.78, "HSE06": -0.78, "PBEsol": -0.73}, "agreement_between_methods": "The three methods agree on the sign. They span 0.05 eV, or 7% of their mean size.", "parts_in_r²SCAN_eV": {"initial_state": -0.83, "screening": 0.05}, "alignment_and_images_included_in_r²SCAN_eV": -0.38, "reference_sites_in_r²SCAN": [{"neighbours": "3 Hf at 2.15 to 2.28 Å and 6 O at 2.48 to 2.77 Å", "Bader_charge_e": -0.79}]}, {"line": "Ba 3d", "atom": "Ba2", "which": "the defect's own Ba", "neighbours_in_r²SCAN": "6 O at 2.36 to 2.60 Å and 1 F at 2.42 Å", "Bader_charge_in_r²SCAN_e": 1.58, "against": "the line of Ba_Hf(-2) in the same crystal", "shift_eV": {"r²SCAN": 0.51, "HSE06": 0.53, "PBEsol": 0.49}, "agreement_between_methods": "The three methods agree on the sign. They span 0.04 eV, or 8% of their mean size.", "parts_in_r²SCAN_eV": {"initial_state": 0.46, "screening": 0.05}, "alignment_and_images_included_in_r²SCAN_eV": 0.19, "reference_sites_in_r²SCAN": [{"neighbours": "7 O at 2.36 to 2.61 Å", "Bader_charge_e": 1.56}]}, {"line": "Hf 4f", "atom": "Hf3", "which": "the Hf whose bonds the defect changes most, or one of several such, which is on or near a site of its own, 2.1 Å from the nearest part of the defect", "neighbours_in_r²SCAN": "6 O at 2.04 to 2.21 Å and 1 F at 2.05 Å", "Bader_charge_in_r²SCAN_e": 2.65, "against": "the line of Hf in the perfect crystal", "shift_eV": {"r²SCAN": 0.13, "HSE06": 0.14, "PBEsol": 0.11}, "agreement_between_methods": "The three methods agree on the sign. They span 0.03 eV, or 24% of their mean size.", "parts_in_r²SCAN_eV": {"initial_state": 0.1, "screening": 0.03}, "alignment_and_images_included_in_r²SCAN_eV": -0.18, "reference_sites_in_r²SCAN": [{"neighbours": "7 O at 2.04 to 2.25 Å", "Bader_charge_e": 2.65}]}], "structure_in_r²SCAN": {"shape": "One F lies 0.32 Å from a 3-fold site of O, with 2 Hf at 2.05 to 2.19 Å, 2 O at 2.39 to 2.56 Å and 1 Ba at 2.42 Å. One Ba lies on a 7-fold site of Hf, with 6 O at 2.36 to 2.60 Å and 1 F at 2.42 Å. Those two atoms are 2.42 Å apart. The site of O that holds F is of kind 2 of 2, which has 3 Hf at 2.04 to 2.14 Å in the perfect crystal.", "largest_force_eV_per_Å": 0.04, "triplet_above_the_closed_shell_at_this_structure_and_k_point_eV": 4.59, "nearest_and_most_shifted_atoms": {"columns": "atom, x, y and z (Å from the defect's middle), Bader charge (e), and initial-state shift (eV; Ba 3d, F 1s, Hf 4f and O 1s) from its own site in the perfect crystal, or for one of the defect's own atoms from its reference", "rows": ["F1 0.561 -1.024 -0.315 -0.79 -0.83", "Ba2 -0.561 1.024 0.315 +1.58 +0.46", "Hf3 2.408 -1.879 -0.032 +2.65 +0.10", "Hf4 -0.241 -1.418 -2.311 +2.65 +0.04", "O5 1.644 1.768 0.682 -1.29 -0.71", "O6 1.566 -2.437 -1.965 -1.30 -0.22", "O7 -1.532 2.528 -1.280 -1.33 -0.60", "O8 -1.963 2.567 1.688 -1.33 -0.52", "O9 0.215 0.118 2.560 -1.28 -0.67", "O10 1.135 -3.321 0.656 -1.29 -0.09", "O11 -1.836 -0.360 -1.420 -1.35 -0.51", "O12 -2.365 -0.412 1.516 -1.35 -0.68", "O13 -1.262 -2.916 -1.042 -1.35 -0.14", "O14 0.936 0.165 -2.852 -1.31 -0.05", "O15 3.305 -0.242 -1.216 -1.36 -0.04", "O16 2.946 -0.395 1.408 -1.35 -0.13", "O17 -3.790 2.670 -1.934 -1.29 -0.48", "O18 3.666 2.395 1.670 -1.33 -0.67"]}, "references": {"Ba_Hf(-2)": "One Ba lies on a 7-fold site of Hf, with 7 O at 2.36 to 2.61 Å.", "F_O(+1)": "One F lies on a 3-fold site of O, with 3 Hf at 2.15 to 2.28 Å and 6 O at 2.48 to 2.77 Å. The site of O that holds F is of kind 2 of 2, which has 3 Hf at 2.04 to 2.14 Å in the perfect crystal."}, "primitive_cell_Å": ["5.1136 0.0000 -0.0068", "0.0000 5.1816 0.0000", "-0.8647 0.0000 5.2237"], "supercell_matrix": [[-1, 2, -1], [1, 2, 1], [2, -1, -1]], "nearest_image_Å": 12.4}, "run_times": ["r²SCAN relaxation in VASP, with core levels and a triplet's single point, 2 runs (144 atoms): 1,174 to 2,510 s each on 16 vCPUs (Intel Xeon).", "r²SCAN relaxation of the perfect cell in VASP, with core levels and Bader charges (144 atoms): 341 s on 16 vCPUs (AMD EPYC).", "r²SCAN relaxation in VASP, with core levels, a triplet's single point and Bader charges (144 atoms): 707 s on 16 vCPUs (AMD EPYC).", "r²SCAN single point in VASP, and its Bader charges in critic2, 4 runs (144 atoms): 274 to 326 s each on 16 vCPUs (AMD EPYC, Intel Xeon).", "r²SCAN single points without a core hole and with each, in VASP, from a semilocal warm-up, 5 runs (144 atoms): 470 to 1,247 s each on 16 vCPUs (AMD EPYC, Intel Xeon).", "HSE06 single point without a core hole, in VASP, from a semilocal warm-up, 4 runs (144 atoms): 1,096 to 2,095 s each on 16 vCPUs (AMD EPYC, Intel Xeon).", "HSE06 single point with a core hole, in VASP, from a semilocal warm-up, 8 runs (144 atoms): 1,254 to 2,184 s each on 16 vCPUs (AMD EPYC, Intel Xeon).", "PBEsol single points without a core hole and with each, in VASP, from a semilocal warm-up, 5 runs (144 atoms): 282 to 549 s each on 16 vCPUs (AMD EPYC, Intel Xeon).", "PBEsol single point without a core hole, in VASP, from a semilocal warm-up (144 atoms): 222 s on 16 vCPUs (AMD EPYC)."]}